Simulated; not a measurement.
{"formula": "CuNiSbSe3", "space_group": "P2_12_12_1", "property": "refractive index and optical absorption", "method": {"name": "r²SCAN by independent particles, moved to HSE06's gap, without excitons, local fields, phonons or spin–orbit coupling", "program": "dft"}, "notes": ["The onsets share the error of HSE06's gap. In our tests on eight compounds of Cr, Fe, Co or Ni without moments, HSE06's gap was always wider than the measured one, by 0.5 to 2.3 eV, about as much as it lay above plain r²SCAN's.", "Coordinates of k are in the reciprocal axes of the conventional cell.", "The remaining notes are on the crystal's structure and ground state.", "r²SCAN puts Cu's and Ag's filled d levels too high, so such a compound's gap is typically 0.6 to 1.1 eV too narrow, and can close."], "caution": "Some of these results are doubtful; see the notes after them.", "values": {"refractive_index_at_long_wavelengths": 4.11, "electronic_permittivity": 16.9, "refractive_index_at_589_nm": 4.46, "refractive_index_at_589_nm_by_polarisation": {"along a": 4.01, "along b": 4.52, "along c": 4.84}, "birefringence_at_long_wavelengths": 0.414, "birefringence_at_589_nm": 0.837, "abbe_number": null, "onset_of_direct_absorption_at_1_per_μm_eV": 1.33, "onset_above_band_gap_eV": 0.21, "onset_of_direct_absorption_at_10_per_μm_eV": 1.52, "direct_absorption_at_589_nm_per_μm": 57, "efficiency_of_an_ideal_solar_cell_0.5_μm_thick_by_direct_absorption_percent": 28.4}, "structure": {"cell": {"a": 5.09, "b": 7.824, "c": 12.961}, "sites": [["Cu", "4a", 0.0239, 0.1174, 0.4394], ["Ni", "4a", 0.0153, 0.6352, 0.7471], ["Sb", "4a", 0.0622, 0.1308, 0.1382], ["Se", "4a", 0.2168, 0.1306, 0.9106], ["Se", "4a", 0.2202, 0.3796, 0.7024], ["Se", "4a", 0.2306, 0.6296, 0.9065]], "relaxed_in": "r²SCAN", "starting_structure": "a calculated one from the Open Quantum Materials Database"}, "ground_state": {"method": "r²SCAN", "program": "dft", "energy_above_hull_meV_per_atom": 18, "magnetic_order": "none"}, "notes_on_the_results": {"notes": ["The shift to HSE06's gap, of 0.78 eV, is probably set by d or f levels. It would then be false for the other transitions, and this spectrum far from the real one.", "Every transition is moved up by 0.78 eV, which makes the least direct gap 1.16 eV, as in HSE06. The band gap in HSE06 is 1.12 eV, and without phonons nothing is absorbed between the two.", "The transition across r²SCAN's least direct gap, at a point near k = (0.36, 0, 0), is weak: its Kane energy 2|p|²/m is 0.12 eV, as a mean over polarisations (0.37 along a, 0.00 along b and 0.00 along c). The first transition at that point whose mean Kane energy is 1 eV or more lies 1.47 eV higher.", "Some polarisation reaches 1 per μm at 1.17 eV, and at 1.41 eV all of them do, a spread of 0.24 eV. By axis, it is first reached at 1.17 eV along a, 1.33 eV along b and 1.41 eV along c. In between, the strongest absorption falls back to 1.4 per μm, at 1.30 eV.", "Up to 8 eV, the mean ε₂, smoothed by 0.1 eV, has a peak of 24 at 1.8 eV.", "Light of 589 nm lies above the direct gap, so the index there is the real part of a complex one, which we haven't tested and which can change fast with the wavelength. The mean index doesn't rise from 656 nm to 486, where it is 4.64 and 3.88, so it has no Abbe number.", "Sunlight (AM1.5G) offers 43.8 mA/cm² above the band gap of 1.12 eV, of which a film 500 nm thick on a mirror, with no reflection at its front, absorbs 37.5. With only the radiative loss of a perfect absorber with that gap, a film's efficiency would be 28.4%. That is as uncertain as the absorption near the edge.", "The shift exceeds the gap that it corrects, so the strength of the absorption near the edge is uncertain. If p, d or f levels of Sb form a band edge, spin–orbit coupling mixes them, which can brighten a weak or forbidden transition, though not one that parity forbids, and can shrink the spread between polarisations.", "The remaining notes are on the crystal's structure and ground state.", "The ground state's band edges weren't searched for again with spin–orbit coupling, so its gap with that may be too wide."], "on_the_method": {"known_error": "In our test on pyrite, in which so large a shift was set by d levels, this method put the edge of absorption over 1 eV too high."}}, "run_times": {"this_property": ["HSE06 single point with band energies (24 atoms, 54 k-points, bands at 11 k-points): 77 s on 32 vCPUs (AMD EPYC).", "r²SCAN single point with independent-particle optics (24 atoms, 60 k-points, 30-point k-mesh for the optics, 318 bands, k·p interpolation between the k-points): 2.3 min on 4 vCPUs (AMD EPYC).", "r²SCAN single point with independent-particle optics (24 atoms, 60 k-points, 1 k-point for the optics, 50 empty bands): 1.7 min on 4 vCPUs (AMD EPYC).", "Together these used 57 vCPU-minutes."]}}